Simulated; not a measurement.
{"formula": "Ca3P3N7", "space_group": "P2/c", "property": "Seebeck coefficient against doping and temperature", "of": {"carriers": "electrons"}, "method": {"name": "Boltzmann equation at a constant relaxation time, on HSE06's bands with spin–orbit coupling, as our own script fitted them to its levels and r²SCAN's", "program": "The DFT code and BoltzTraP2 26.3.1", "known_error": "In our only tests with gaps over 1 eV in r²SCAN, on three oxides and TiCoSb, whose gaps reach 2.2 eV, it fell short of all 14 measured coefficients, typically by a third."}, "notes": ["BoltzTraP2 interpolated the bands from 241 k-points that symmetry leaves distinct, and misses further points near the edges by about 2 meV.", "Each mass is that of one parabolic band with as many electrons and the same conductivity or Seebeck coefficient.", "The values without an axis are for grains of all orientations side by side. In so low a symmetry the axes are the conductivity's principal ones, which are found anew at each doping and temperature.", "While one sign of carrier conducts, the coefficient depends on how the relaxation time changes with energy, and not on its length. The second set of values has scattering in proportion to the density of states, which in doped crystals missed measurements by more, nearly always falling short, and sometimes had the wrong sign.", "The highest power factor is sought among the dopings of 10¹⁷ to 10²¹ per cm³ that give the coefficient the carriers' own sign, and leave the Fermi level within 0.5 eV of the gap.", "Doping only moves the Fermi level in the static crystal's bands, which is crude at 10²¹ per cm³. Phonon drag and polarons are left out, and whether the crystal can be so doped or so heated isn't calculated.", "The remaining notes are on the crystal's structure and ground state.", "The gap in r²SCAN is typically 20 to 30% too narrow, by our tests."], "values": {"net_doping_per_cm3": [1e+18, 1e+19, 1e+20, 1e+21], "seebeck_coefficient_microvolt_per_K": {"300 K": [-551, -356, -186, -91], "600 K": [-691, -493, -302, -137], "900 K": [-748, -549, -353, -166]}, "seebeck_coefficient_with_scattering_by_density_of_states_microvolt_per_K": {"300 K": [-470, -274, -95, -9], "600 K": [-585, -387, -197, -67], "900 K": [-662, -464, -271, -113]}, "seebeck_coefficient_by_axis_microvolt_per_K": {"best conducting": {"300 K": [-547, -351, -179, -83], "600 K": [-681, -484, -293, -134], "900 K": [-742, -544, -348, -166]}, "second": {"300 K": [-548, -353, -186, -96], "600 K": [-701, -503, -311, -138], "900 K": [-750, -552, -355, -164]}, "third": {"300 K": [-564, -368, -198, -97], "600 K": [-698, -500, -310, -142], "900 K": [-754, -555, -359, -167]}}, "conductivity_over_relaxation_time_1e18_per_ohm_m_s": {"300 K": [0.021, 0.2, 1.9, 13], "600 K": [0.015, 0.15, 1.4, 11], "900 K": [0.012, 0.12, 1.1, 9.8]}, "conductivity_over_relaxation_time_by_axis_1e18_per_ohm_m_s": {"best conducting": {"300 K": [0.03, 0.3, 2.8, 17], "600 K": [0.02, 0.2, 1.9, 15], "900 K": [0.015, 0.15, 1.5, 13]}, "second": {"300 K": [0.016, 0.16, 1.5, 12], "600 K": [0.012, 0.12, 1.2, 9.8], "900 K": [0.0097, 0.097, 0.95, 8.4]}, "third": {"300 K": [0.015, 0.15, 1.5, 11], "600 K": [0.012, 0.12, 1.1, 9.4], "900 K": [0.0097, 0.097, 0.95, 8.2]}}, "fermi_level_above_the_conduction_band_bottom_eV": {"300 K": [-0.1, -0.04, 0.04, 0.15], "600 K": [-0.27, -0.15, -0.03, 0.12], "900 K": [-0.48, -0.3, -0.12, 0.08]}, "conductivity_mass_in_electron_masses": {"300 K": [1.4, 1.4, 1.5, 2.1], "600 K": [1.9, 1.9, 2.0, 2.5], "900 K": [2.4, 2.4, 2.5, 2.9]}, "seebeck_mass_in_electron_masses": {"300 K": [1.6, 1.6, 1.8, 3.2], "600 K": [2.3, 2.3, 2.4, 2.7], "900 K": [2.4, 2.4, 2.4, 2.4]}, "highest_power_factor_over_relaxation_time_1e10_W_per_m_K2_s": {"300 K": 11, "600 K": 22, "900 K": 27}, "doping_at_that_power_factor_per_cm3": {"300 K": 7e+20, "600 K": 7e+20, "900 K": 9e+20}, "seebeck_coefficient_at_that_power_factor_microvolt_per_K": {"300 K": -103, "600 K": -158, "900 K": -178}, "gap_of_these_bands_eV": 4.6}, "structure": {"cell": {"a": 6.635, "b": 7.141, "c": 7.005, "beta": 104.67}, "sites": [["Ca", "2e", 0, 0.0276, 0.25], ["Ca", "4g", 0.2328, 0.4011, 0.935], ["P", "2f", 0.5, 0.1419, 0.25], ["P", "4g", 0.3197, 0.2102, 0.5754], ["N", "2f", 0.5, 0.6954, 0.25], ["N", "4g", 0.0969, 0.2886, 0.5728], ["N", "4g", 0.3192, 0.0196, 0.0976], ["N", "4g", 0.3791, 0.2805, 0.3684]], "relaxed_in": "r²SCAN", "starting_structure": "a guess, made by putting other elements into another crystal's structure, and relaxing or resizing it with learned potentials"}, "ground_state": {"method": "r²SCAN", "program": "dft", "energy_above_hull_meV_per_atom": 16, "magnetic_order": "none"}, "notes_on_the_results": {"notes": ["The bands are r²SCAN's, corrected by a fit to HSE06's own levels at 36 k-points. Near the edges the fit misses a point that is left out of it by about 5 meV, on average.", "The bands have a gap of 4.60 eV, against a gap of 3.67 eV in r²SCAN with spin–orbit coupling.", "Within 0.3 eV of their bottom, the conduction bands have minima at the zone-boundary point k = (0.5, 0.5, 0) (one valley) and at a point near k = (0.12, 0, 0.45) (2 valleys, 0.10 eV higher). Here k is in the reciprocal axes of the conventional cell. Valleys with a barrier of under 15 meV between them count as one."]}, "run_times": {"this_property": ["r²SCAN+SOC single point with band energies, 7 runs (26 atoms, 36 k-points): from 19 s (bands at 6 k-points) to 1.7 min (bands at 61 k-points) on 16 vCPUs, summing to 6.8 min.", "Gaussian-process model of a hybrid's correction to the bands, 3 runs: 1 to 2 s each on 4 vCPUs, summing to 4 s.", "HSE06+SOC single point with band energies, 2 runs (26 atoms, 12 k-points, light settings): 98 s (bands at 18 k-points) and 3.4 min (bands at 12 k-points) on 16 vCPUs.", "BoltzTraP2, band interpolation and Boltzmann transport (26 atoms, 13 bands, 241 irreducible k-points): 5 s on 4 vCPUs (AMD EPYC).", "BoltzTraP2, band interpolation and search for valleys (26 atoms, 13 bands, 241 irreducible k-points): 3 s on 4 vCPUs (AMD EPYC).", "Together these used 3.2 vCPU-hours."]}}